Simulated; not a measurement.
{"formula": "Nb5Si3", "space_group": "I4/mcm", "property": "Bader charges", "method": {"name": "r²SCAN, with Bader's analysis of the density", "program": "our DFT code", "known_error": "In our tests on over 100 crystals, our DFT code's and VASP's mean charges of an element differed by 0.01 e in the median, and by about 0.3 e at most, in perchlorates, where our DFT code's match a calculation with all the electrons."}, "notes": ["Sites are numbered by element in the order of the structure's list, and are given only where an element's atoms differ by 0.05 e or more.", "A Bader charge is not an oxidation state: in a salt it's usually smaller, and in an alloy it also counts how the atoms share the space.", "Our own script averages the atoms' charges, and gives any maximum of the density on a bond between two like atoms of a non-metal or metalloid to those atoms.", "Electrons between the atoms, as in an electride, count as an atom's unless the density has a maximum there."], "caution": "The crystal's structure or ground state is in some doubt; see the notes after the results.", "structure": {"cell": {"a": 6.586, "c": 11.882}, "sites": [["Nb", "4c", 0, 0, 0], ["Nb", "16l", 0.1664, 0.6664, 0.1487], ["Si", "4a", 0, 0, 0.25], ["Si", "8h", 0.3713, 0.8713, 0]], "relaxed_in": "r²SCAN", "starting_structure": "a measured one from the Crystallography Open Database"}, "values": {"mean_charges_e": {"Nb": 0.76, "Si": -1.26}, "charges_of_unlike_sites_e": {"Si1": -1.39, "Si2": -1.2}, "mean_basin_volumes_Å3": {"Nb": 15.4, "Si": 17.3}}, "ground_state": {"method": "r²SCAN", "program": "our DFT code", "energy_above_hull_meV_per_atom": 0, "magnetic_order": "none"}, "notes_on_the_results": {"notes": ["The remaining notes are on the crystal's structure and ground state.", "Learned potentials relaxed some other structures of this formula and put them higher, and DFT didn't calculate them, so one may still be lower."]}, "run_times": {"this_property": ["Our DFT code, r²SCAN single point with Bader charges (16 atoms, 432 k-points): 15 s on 16 vCPUs (Intel Xeon)."]}}